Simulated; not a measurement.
{"property": "adsorption energy", "adsorbate": "Hmmp", "adsorbate_name": "1-methoxy-2-methyl-2-propanol", "adsorbate_formula": "C5H12O2", "surface": "α-cristobalite SiO₂(101) with 4.9 single silanols per nm²", "series": ["Adsorption of Hmmp on the metals, nitrides and oxides that meet in selective deposition, changing the surface"], "definition": "The energy of the slab with one adsorbate, less those of the relaxed clean slab and the free adsorbate, so that a negative one means binding. It has no zero-point, thermal or spin–orbit term.", "method": "Plane-wave PAW DFT, with a dipole correction and Gaussian smearing of 0.01 eV, extrapolated to none. r²SCAN+rVV10 relaxed the slabs at a cutoff of 570 eV with the Γ point. rev-vdW-DF2, RPBE-D3, HSE06-D3 and ωB97M-V are self-consistent single points on those structures, at 510 eV (570 for ωB97M-V). D3 is the dftd3 library's, with zero damping for RPBE and Becke–Johnson damping for HSE06. The free adsorbate is in a box, at Γ, relaxed from a conformer that the learned potential OrbMol chose. The DFT code's cutoffs are the middle of a smooth edge, and its single points have its search for lower electronic states. The slab's runs have no spin, and that with the adsorbate was tested for a magnetic state.", "slab": "The slab was cut from the bulk crystal, with two sheets of tetrahedra. Its lowest layers are held at the bulk's places, and their cut bonds are capped with H. Its top was annealed with the learned potential PET-MAD-S 1.6, and r²SCAN+rVV10 then chose among several forms. Its cell has 64 O, 32 Si and 16 H, and one adsorbate on one side, which is 0.61 per nm².", "search": "The learned potential PET-MAD with D3 and another learned potential proposed poses from 240 starts and 48 further moves. DFT took a few steps in 10 trials, and went on to relax 4. The search was for the whole molecule, and didn't look for its reactions, whose products may lie much lower. Starts were put in contact, so a barrier may lie between the gas and a structure here.", "known_errors": "Against 14 measured energies of small molecules on hydroxylated silica, r²SCAN+rVV10 failed our check. It missed them by 0.51 eV on average (95% of their mean), mostly binding too strongly, and changes between like cases by 0.30 eV (326%). The other methods' errors in the energies were 83% in rev-vdW-DF2, 78% in RPBE-D3, 101% in HSE06-D3 and 93% in ωB97M-V. All but one of those cases set a powder against the best site of a small patch of glass, which has deep hollows and strained Si. They leave out additions across a Si–O bond, by a rule made after the first results. On quartz, the one crystal, r²SCAN+rVV10's error was 5%. In 76 adsorptions of molecules on silicon and, less often, its oxide and nitride, mostly weak ones, the mean differences from our values corrected to CCSD(T) were 8% (0.05 eV) for r²SCAN+rVV10, 10% for rev-vdW-DF2, 12% for ωB97M-V, 15% for RPBE-D3 and 17% for HSE06-D3. In 70 random cases, two searches that were at least as thorough as this one differed by over 0.05 eV in five (by up to 1.2 eV, or about 50%), and in a sixth only one of them found a minimum with the molecule whole. So a lower structure is missed in a few per cent or more. In 25 cases, 1.3 to 2 times the area moved the energy by 0.02 eV on average (1%), and 0.19 at most. In 27 cases on nine crystalline faces, a slab half as thick again moved it by 0.01 eV on average (1%) and 0.08 at most, but on rutile TiO₂(110) the thickness moved it by up to 0.3 eV (12%).", "adsorption_energy_eV": {"r²SCAN+rVV10": -1.11, "rev-vdW-DF2": -1.04, "RPBE-D3": -0.92, "HSE06-D3": -1.1, "ωB97M-V": -1.08}, "agreement": "The 5 functionals agree on the sign. They span 0.19 eV, or 17% of r²SCAN+rVV10's value.", "log10_of_the_desorption_rate_per_s": {"about": "Only an estimate, which takes the binding energy for the barrier. Its prefactor of 1e16 per second is assumed, and could be off by two or three powers of ten. Each 0.1 eV of error in the energy is about another, and r²SCAN+rVV10 mostly binds too strongly, so the true rate is probably higher, and may lie outside the range. A reaction may come first.", "150 °C": {"r²SCAN+rVV10": 3, "range_over_the_functionals": [3, 5]}, "300 °C": {"r²SCAN+rVV10": 6, "range_over_the_functionals": [6, 8]}}, "in_r²SCAN+rVV10": {"geometry": {"about": "A bond here is a distance within 0.4 Å of the sum of two covalent radii, or 0.3 Å with H.", "binding": "No atom of it is within bonding distance of the surface. It donates 1 hydrogen bond and accepts 2 hydrogen bonds.", "hydrogen_bonds_ang": [{"surface O–H···O": 1.72}, {"surface O–H···O": 1.73}, {"adsorbate O–H···O": 1.81}], "height_of_its_lowest_O_over_the_outermost_O_ang": 0.97, "its_most_changed_bonds_free_and_adsorbed_ang": {"C–O": [[1.411, 1.423], [1.431, 1.438], [1.416, 1.42]], "O–H": [[0.964, 0.975]]}, "largest_move_in_the_slab_but_for_H_ang": {"O": 0.45}, "shortest_distance_to_its_periodic_images_ang": 6.96}, "parts_of_the_energy_eV": {"straining_the_slab": 0.21, "straining_the_adsorbate": 0.19, "joining_the_two_in_those_shapes": -1.51}, "rVV10's_term_within_the_whole_eV": -0.32, "bader_charges_e": {"net_on_the_adsorbate's_atoms": 0.05, "at_its_closest_bonds_before_and_after": {"adsorbate O (which had bonds to 1 C and 1 H)": [-1.12, -1.17], "surface H (which had bonds to 1 O)": [0.62, 0.66], "adsorbate O (which had bonds to 2 C)": [-1.14, -1.14], "adsorbate H (which had bonds to 1 O)": [0.57, 0.62]}}, "dipole_of_the_free_adsorbate_debye": 2.21, "shift_of_the_vacuum_level_on_adsorption_eV": -0.49, "other_relaxed_structures": [{"binding": "No atom of it is within bonding distance of the surface. It donates 1 hydrogen bond and accepts 3 hydrogen bonds.", "energy_from_the_same_zero_eV": -1.07}], "structure": {"about": "In Å, from the slab's nearest atom, with z along the outward normal.", "cell_ang": [[12.857, 0.0, 0.0], [-2.052, 12.692, 0.0], [0.0, 0.0, 29.0]], "adsorbate": ["C -4.98 -1.86 0.79", "O -3.70 -1.35 1.12", "C -2.82 -2.35 1.61", "C -1.43 -1.75 1.81", "C -0.51 -2.81 2.41", "C -1.48 -0.50 2.67", "O -0.93 -1.35 0.52", "H -5.44 -2.33 1.67", "H -4.91 -2.60 -0.01", "H -5.59 -1.03 0.46", "H -2.76 -3.18 0.89", "H -3.20 -2.74 2.56", "H -0.85 -3.10 3.41", "H -0.48 -3.71 1.79", "H 0.50 -2.41 2.50", "H -1.92 -0.72 3.64", "H -2.07 0.27 2.19", "H -0.46 -0.12 2.82", "H -0.44 -2.08 0.11"], "nearest_atoms_of_the_slab": ["H 0.00 0.00 0.00", "H -3.15 -0.24 -0.09", "O 0.80 -3.08 -0.75", "H 1.70 -2.87 -0.47", "O 0.67 0.64 -0.31", "O -3.07 0.33 -0.88", "O -7.15 -1.04 -1.81", "O -3.46 -4.20 -1.81", "Si 0.60 -3.65 -2.27", "O -6.05 -4.36 -2.26", "O -2.32 -1.83 -2.31", "O -4.67 -0.90 -2.67", "Si -4.72 -5.22 -1.90", "O -0.95 -4.01 -2.50", "O -5.05 -5.92 -0.47", "Si -6.13 -0.26 -2.80", "Si -3.16 -0.45 -2.30", "H -3.04 2.64 -0.42", "Si -2.42 -3.39 -2.74", "O -5.99 1.30 -2.38", "O -8.74 -2.78 -0.49", "H -8.51 -3.72 -0.44", "O 1.13 -2.56 -3.33", "Si -8.43 -2.03 -1.90", "Si 0.73 1.22 -1.80"]}}, "orbital_levels_from_the_vacuum_eV": {"about": "A thin slab's edges differ from a thick crystal's, and may be those of either face. An empty level within 1.2 eV of the vacuum is left out.", "r²SCAN+rVV10": {"clean_slab_over_the_whole_zone": {"highest_filled": -8.31, "lowest_empty": -1.59}, "free_adsorbate": {"highest_filled": -6.38}, "with_the_adsorbate_on_the_mesh": {"highest_filled": -6.78, "shares_of_those_on_the_adsorbate": [0.94]}}, "HSE06": {"clean_slab_over_the_whole_zone": {"highest_filled": -9.17, "lowest_empty": -1.4}, "free_adsorbate": {"highest_filled": -7.29}, "with_the_adsorbate_on_the_mesh": {"highest_filled": -7.64, "shares_of_those_on_the_adsorbate": [0.94]}}}, "runs_below": "They are those on the slab with its adsorbate, and any that ran out of memory. The references' had like inputs, and are left out with their warnings. The first steps were stopped after six on purpose, which the DFT code can call a failure.", "run_times": ["relaxations with a learned potential, and not DFT (131 atoms): 46 s on one shared H100.", "search for poses with the learned potential PET-MAD-S 1.6.0 and D3 (131 atoms): 1,405 s on 16 vCPUs (Intel Xeon).", "r²SCAN+rVV10 first steps from several poses in the DFT code, 3 runs (131 atoms): 326 to 616 s each on 8 vCPUs (AMD EPYC).", "r²SCAN+rVV10 relaxation, 4 runs (131 atoms): 37 to 495 s each on 8 vCPUs (AMD EPYC).", "r²SCAN+rVV10 single point, 2 runs (131 atoms): 273 to 344 s each on 8 vCPUs (AMD EPYC, Intel Xeon).", "rev-vdW-DF2 and RPBE single points (131 atoms): 48 s on 8 vCPUs (AMD EPYC).", "HSE06 single point (131 atoms): 16 s on one H200.", "ωB97M-V single point (131 atoms): 20 s on one H200."]}